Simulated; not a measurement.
{"formula": "Ca2Ni2Ge3", "space_group": "Cmcm", "property": "optical response and colour of a metal", "method": {"name": "r²SCAN", "program": "dft", "known_error": "In our tests on 21 metals, its reflectance near 633 nm missed the measured one by 4 percentage points in the median, but by 19 to 28 in copper, TiN and AuAl₂, and in an earlier test by 38 in VN."}, "notes": ["The spectrum is that of independent particles, without local fields or spin–orbit coupling. The free electrons' damping isn't calculated, but taken as 0.1 eV. The transitions between bands are smeared by 0.1 eV, and their lifetimes, which would smooth peaks and dips, are left out.", "A reflectance is a flat surface's at normal incidence, and the colour is that of its mirror reflection in daylight. They and ε are means over polarisations. The film is free-standing and has that mean ε, and the sunlight is AM1.5G. The sphere is far smaller than the wavelength, and a value for a range is a mean over photon energy. The dip is the lowest clear local minimum from 390 to 750 nm, and its place is only rough.", "The lowest plasmon is taken as the first energy at which ε₁ rises through zero with an ε₂ under 2, or under 5 if that zero is sharp. The strongest peak of energy loss can lie far higher. Over 8 eV ε₁ often grazes zero, so the plasmon can be many eV wide, and another zero could have counted. Its energy hasn't been tested against measurement."], "structure": {"cell": {"a": 4.194, "b": 17.524, "c": 6.811}, "sites": [["Ca", "4c", 0, 0.0579, 0.25], ["Ca", "4c", 0, 0.8411, 0.25], ["Ni", "8f", 0, 0.3041, 0.5582], ["Ge", "4c", 0, 0.2273, 0.25], ["Ge", "8f", 0, 0.4348, 0.0677]], "relaxed_in": "r²SCAN", "starting_structure": "a calculated one from the Alexandria database"}, "values": {"unscreened_plasma_energy_of_free_electrons_eV": 2.78, "least_unscreened_plasma_energy_over_polarisations_eV": 2.15, "polarisation_of_plasmon_and_onset": "along a", "lowest_plasmon_eV": 15.22, "interband_onset_eV": null, "reflectance_percent": {"450 nm": 41, "550 nm": 40, "633 nm": 42, "650 nm": 42}, "permittivity_at_633_nm": {"ε1": 2.9, "ε2": 12}, "dip_in_reflectance": {"wavelength_nm": 480, "reflectance_percent": 39}, "interband_ε2": {"0.5 eV": 36, "0.75 eV": 25, "1 eV": 23, "1.25 eV": 25, "1.5 eV": 21, "2 eV": 12, "3 eV": 14, "5 eV": 9.0}, "colour_CIELAB": {"L*": 70, "a*": 2, "b*": 0, "C*": 2}, "sunlight_absorbed_by_an_opaque_piece_percent": 51, "daylight_through_a_10_nm_film_percent": 35, "width_of_hyperbolic_range_eV": 0.0, "absorption_of_a_small_sphere_in_water_um2_per_um3": {"400 to 700 nm": 15, "700 to 1350 nm": 6.6}, "mean_interband_ε2_from_800_to_2500_nm": 25}, "ground_state": {"method": "r²SCAN", "program": "dft", "energy_above_hull_meV_per_atom": 100, "magnetic_order": "none"}, "notes_on_the_results": {"notes": ["The free electrons' plasma energy is 2.78 eV (3.3 along a, 2.1 along b and 2.8 along c). The plasmon is given for light polarised along a, where the crystal conducts best. That polarisation's ε₁ first rises through zero at 0.86 eV, but with an ε₂ of 14 that is too damped to count as a plasmon. The lowest zero that is sharp, or has little loss, is the plasmon at 15.22 eV.", "Up to 8 eV, the mean ε₂ of the transitions between bands has a local peak of 15 at 2.9 eV. For light polarised along a, the ε₂ of the transitions between bands is already over 1 at 0.3 eV, the lowest energy that is looked at, so no onset is given. A clear window, in which it stays under 1 just above the plasmon, is looked for only where the plasmon lies under 5 eV.", "At 633 nm, by axis, ε is 4.4 + 9.9i along a, 3.8 + 13i along b and 0.43 + 15i along c. Depending on the polarisation, it reflects 36% along a, 42% along b and 48% along c, a contrast of 12 points.", "The absorption of a small sphere of it in water has no strong, clear peak between 0.5 and 5 eV, but rises to 51 μm² per μm³ by 5 eV. The sphere's plasmon needs ε₁ near −3.5 and a small ε₂.", "From 4.78 eV to 6.47 eV, ε₁ is negative for one polarisation and positive for another, and that is the widest of several such stretches. But to count as hyperbolic it has to be larger in size than ε₂ in both, and no such range is 0.05 eV wide. Within that stretch it comes nearest at 4.95 eV, where ε is 1.6 + 8.1i along a, −0.09 + 8.1i along b and −2.4 + 11i along c."]}, "run_times": {"this_property": ["r²SCAN single point with independent-particle optics (14 atoms, 240 k-points, 120-point k-mesh for the optics, 214 bands, k·p interpolation between the k-points): 4.0 min on 4 vCPUs (Intel Xeon)."]}}